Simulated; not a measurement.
{"property": "hyperfine couplings of a paramagnetic defect, as ESR and ENDOR would see them", "host": "bixbyite In₂O₃", "formula": "In2O3", "defect": "Mn on a site of In", "symbol": "Mn_In", "charge": 0, "spin_S": "2", "lies_on": "site 2 of In's 2 kinds (6 O at a mean 2.19 Å in the crystal)", "method": "Every coupling is calculated by DFT, and not measured, in the plane-wave PAW program VASP 6.6.1 (a patched build), with the tensors as in Szász, Hornos, Marsman and Gali (Phys. Rev. B 88, 075202). Each is under its method's name: the screened hybrid HSE06; DD-PBE0, an unscreened hybrid with a share of 1/ε∞ = 0.232 of exact exchange (with ε∞ from r²SCAN in our DFT code); the meta-GGA r²SCAN; or the GGA PBEsol. With less exact exchange a trapped carrier tends to spread further. The cell has 160 sites, on r²SCAN's lattice from our DFT code, with the Γ point alone, a cutoff of 400 eV and the PAW files In_d, Mn_pv and O. The starting structure and the spin came from an earlier search over sites, shapes and spins, in r²SCAN and HSE06 in our DFT code. HSE06 relaxed it at that spin, aiming at forces under 0.05 eV/Å. Each method was then made self-consistent at that one structure and spin, from HSE06's orbitals. The contact term includes VASP's perturbative term for the core's polarisation at Mn and O, which VASP finds with a GGA's potential in every method. It leaves out the frozen core's polarisation at In. No zero-field splitting is given, since this method can't give one for spins on heavier atoms or on separate anions. The calculation is scalar-relativistic, with no spin–orbit coupling, and so has no g shift and no orbital term. It has no vibrations either. Nuclear spins, moments and abundances are from EasySpin's table, after Stone (IAEA INDC(NDS)-0658 and 0650).", "lab_check": "For transition-metal guests' own nuclei, the method missed its check against 28 measured couplings: HSE06's median error in a coupling's size was 39%, with 8 within 30%. DD-PBE0's was 39%, r²SCAN's 51% and PBEsol's 48%. Even the 16 d³ and d⁵ ions of V to Fe, which have little orbital moment, were all too small in size in HSE06, by 30 to 57%. The 5 d⁷ and d⁸ ions of Co, Ni and Cu, whose orbital term is left out, were all too large, by 15 to 216%. For nuclei other than transition-metal guests' own, the method passed its check against 73 measured couplings of 45 centres: HSE06's median error in a coupling's size was 7%, with 65 within 30%. DD-PBE0's was 7%, r²SCAN's 10% and PBEsol's 19%. HSE06's median error in 16 measured quadrupole couplings' sizes was 8%, and 58 of 71 centres had the point group of their source's model. Signs weren't checked, and many of the measured values were read from abstracts or from others' tables. Another 8 measured centres have no finished calculation.", "known_error": "In tests in HSE06 on a few centres, the largest coupling of the atom with the most spin changed by up to 7% in a cell twice as large (5 centres, in SiC, AlN, Si₃N₄ and HfO₂), by up to 3% with a higher cutoff and finer grids (9 centres), and by under 1% when relaxed further (10). In the first two of those tests, weaker couplings changed by up to 11% and 6%. All of those were at the Γ point. For five more centres in smaller cells of InGaZnO₄, In₂O₃ and ZnO, three of them at a mean-value point, the higher cutoff and finer grids changed none by over 4%. In narrower gaps the spin reaches further, and the errors are larger: for Se⁺ in Si, in PBEsol, 512 sites on a mesh changed the nearest Si's coupling by about 20%, and a weaker one by over a factor of two. Each PAW file was tested on a few small radicals or free ions, against all-electron X2C in PySCF in the same functional, with the coupling's operator by our own code. Each isotope below has VASP's error in a for the worst test with s-like spin, and for the worst with pure p or d spin, whose a comes from polarisation alone, where there was such a test. Those errors are percentages of the all-electron HSE06 value, and a positive one lies on the side away from zero. With p or d spin, much of r²SCAN's and PBEsol's difference from HSE06 in a is this error in the core's treatment, so b and the atoms' spins compare the functionals more fairly. The field gradients weren't tested in that way. Quadrupole couplings of B, Zn, Ga, Ge and In may be somewhat off. Searching 47 defects again, with three times the random moves, found a state that was over 0.1 eV lower at 5 of their 154 stable charges (3%), all in oxides.", "definitions": "Couplings are for H = S·A·I, with the state's whole spin S, and include the sign of the isotope's magnetic moment. The isotropic part a is the contact term. The axial part b is half of the dipolar principal value of largest size, so an axial tensor has a + 2b along its axis and a − b across it. At g = 2, 28.0 MHz splits a line by 1 mT. Vzz is the electric field gradient's principal value of largest size, and η is |Vxx − Vyy|/|Vzz|. In the methods other than HSE06, b and Vzz are from the principal values whose axes lie nearest to HSE06's. An atom's spin is the net spin, in electrons, of all the space that is nearer to it than to any other atom, so a vacancy's is shared among its neighbours. The parts by angular momentum are those within its PAW sphere, which misses much of a diffuse orbital and can take in some of a neighbour's. Places are in Å from the defect's middle. They and the axes are in the Cartesian frame of the primitive cell below. A small v is a vacancy.", "notes": ["Spin lies in the d shell of Mn. Except in high-spin d⁵ and octahedral d³, the missing orbital term can change its couplings by up to a factor of three, or even their sign."], "structure_in_HSE06": {"in_words": "One Mn lies on a 6-fold site of In, with 6 O at 1.93 to 2.30 Å.", "atoms_as_element_x_y_z_spin": ["Mn 0.00 0.00 0.00 3.88", "O -0.89 1.03 1.37 -0.01", "O 0.89 -1.03 1.37 -0.01", "O 1.27 -1.08 -1.23 -0.01", "O -1.27 1.08 -1.23 -0.01", "O 1.38 1.61 -0.86 0.06", "O -1.39 -1.62 -0.86 0.06"]}, "spin_on_all_atoms_by_element": {"HSE06": {"In": 0.03, "Mn": 3.88, "O": 0.09}, "DD-PBE0": {"In": 0.03, "Mn": 3.87, "O": 0.1}, "r²SCAN": {"In": 0.04, "Mn": 3.82, "O": 0.14}, "PBEsol": {"In": 0.15, "Mn": 3.57, "O": 0.28}}, "isotopes": {"⁵⁵Mn": {"I": "5/2", "γ/2π_MHz/T": 10.529, "Q_barn": 0.33, "natural_abundance_percent": 100.0, "tests_on_radicals": {"with pure d spin": {"all_electron_a_in_HSE06_MHz": -291, "VASP's_error_percent": {"HSE06": -9, "r²SCAN": 13, "PBEsol": 0}}}}, "¹¹⁵In": {"I": "9/2", "γ/2π_MHz/T": 9.386, "Q_barn": 0.77, "natural_abundance_percent": 95.71, "tests_on_radicals": {"with s-like spin": {"all_electron_a_in_HSE06_MHz": 3007, "VASP's_error_percent": {"HSE06": -3, "r²SCAN": 0, "PBEsol": 1}}, "with pure p spin": {"all_electron_a_in_HSE06_MHz": -489, "VASP's_error_percent": {"HSE06": -3, "r²SCAN": 2, "PBEsol": -2}}, "VASP's_error_in_b_in_HSE06_percent": 0}}, "¹⁷O": {"I": "5/2", "γ/2π_MHz/T": -5.774, "Q_barn": -0.0256, "natural_abundance_percent": 0.038, "tests_on_radicals": {"with s-like spin": {"all_electron_a_in_HSE06_MHz": -275, "VASP's_error_percent": {"HSE06": 3, "r²SCAN": 15, "PBEsol": 6}}, "with pure p spin": {"all_electron_a_in_HSE06_MHz": -58.8, "VASP's_error_percent": {"HSE06": 5, "r²SCAN": 69, "PBEsol": 19}}, "VASP's_error_in_b_in_HSE06_percent": 2}}}, "about_the_shells": "No symmetry was imposed on the runs. The approximate point group has those of the crystal's operations that keep the nearby atoms within 0.07 Å (0.2 Å in a flexible network, if its bonds match), and the main spins and their couplings within 15%, in HSE06 or on a mesh if one was run. Spins and tensors are averaged over it, since the supercell and its k-point often have less symmetry than the defect. Where they split like nuclei by more than that, the group found is too low. A shell is the nuclei of one element that lie about as far from the defect's middle and whose principal values match within about 5% of the largest, by symmetry or by chance. Its values are their mean, and its place, neighbours and axis are those of one of them. Only the defect's own atoms, those with the most spin and the most strongly coupled are given, and none that lies nearly as close to the defect's image in the next cell. The values are for one frozen structure, whose spin can be gathered on fewer atoms than ESR finds. A real centre that hops or tunnels between like distortions shows their average, and one on another of the host's sites may differ.", "approximate_point_group": "C2", "shells": [{"nucleus": "⁵⁵Mn", "count": 1, "role": "the defect's own and the one with the most spin in HSE06", "place_Å": "0.00 0.00 0.00", "neighbours": "6 O at 1.93 to 2.30 Å", "spin_on_each_atom": {"HSE06": 3.883, "DD-PBE0": 3.871, "r²SCAN": 3.823, "PBEsol": 3.57}, "spin_in_its_sphere_in_HSE06": {"s": 0.031, "p": 0.029, "d": 3.779}, "isotropic_a_MHz": {"HSE06": -101, "DD-PBE0": -100, "r²SCAN": -72.1, "PBEsol": -61.0}, "core's_part_of_a_in_HSE06_MHz": -250, "axial_b_MHz": {"HSE06": 28.8, "DD-PBE0": 28.8, "r²SCAN": 26.8, "PBEsol": 21.8}, "principal_values_in_HSE06_MHz": [-130, -129, -43.1], "axis_of_b_in_HSE06": "0.73 0.69 0.00", "quadrupole_coupling_eQVzz/h_MHz": {"HSE06": 20.4, "DD-PBE0": 20.2, "r²SCAN": 16.8, "PBEsol": 0.54}, "η_in_HSE06": 0.87}, {"nucleus": "¹¹⁵In", "count": 2, "place_Å": "2.15 -2.50 0.23", "from_the_nearest_atom_with_the_most_spin_Å": 3.31, "neighbours": "6 O at 2.13 to 2.25 Å", "spin_on_each_atom": {"HSE06": 0.005, "DD-PBE0": 0.005, "r²SCAN": 0.005, "PBEsol": 0.008}, "spin_in_its_sphere_in_HSE06": {"s": 0.003, "p": 0.002}, "isotropic_a_MHz": {"HSE06": 22.7, "DD-PBE0": 23.0, "r²SCAN": 27.5, "PBEsol": 40.8}, "axial_b_MHz": {"HSE06": 1.01, "DD-PBE0": 1.02, "r²SCAN": 1.03, "PBEsol": 1.21}, "principal_values_in_HSE06_MHz": [24.7, 21.7, 21.6], "axis_of_b_in_HSE06": "-0.61 0.79 -0.05", "quadrupole_coupling_eQVzz/h_MHz": {"HSE06": 108, "DD-PBE0": 107, "r²SCAN": 103, "PBEsol": 106}, "η_in_HSE06": 0.89}, {"nucleus": "¹⁷O", "count": 2, "place_Å": "1.38 1.61 -0.86", "from_the_nearest_atom_with_the_most_spin_Å": 2.3, "neighbours": "3 In at 2.10 to 2.18 Å and 1 Mn at 2.30 Å", "spin_on_each_atom": {"HSE06": 0.057, "DD-PBE0": 0.058, "r²SCAN": 0.064, "PBEsol": 0.044}, "spin_in_its_sphere_in_HSE06": {"s": 0.005, "p": 0.038}, "isotropic_a_MHz": {"HSE06": -11.1, "DD-PBE0": -11.2, "r²SCAN": -14.0, "PBEsol": -15.6}, "core's_part_of_a_in_HSE06_MHz": 1.48, "axial_b_MHz": {"HSE06": -2.24, "DD-PBE0": -2.26, "r²SCAN": -2.38, "PBEsol": -1.28}, "principal_values_in_HSE06_MHz": [-15.6, -9.05, -8.73], "axis_of_b_in_HSE06": "0.58 0.67 -0.46", "quadrupole_coupling_eQVzz/h_MHz": {"HSE06": -1.74, "DD-PBE0": -1.73, "r²SCAN": -1.55, "PBEsol": -1.08}, "η_in_HSE06": 0.22}, {"nucleus": "¹¹⁵In", "count": 2, "place_Å": "0.02 2.53 2.77", "from_the_nearest_atom_with_the_most_spin_Å": 3.75, "neighbours": "6 O at 2.16 to 2.24 Å", "spin_on_each_atom": {"HSE06": 0.002, "DD-PBE0": 0.002, "r²SCAN": 0.003, "PBEsol": 0.004}, "spin_in_its_sphere_in_HSE06": {"s": 0.002, "p": 0.001}, "isotropic_a_MHz": {"HSE06": 10.5, "DD-PBE0": 10.6, "r²SCAN": 13.1, "PBEsol": 18.4}, "axial_b_MHz": {"HSE06": 0.52, "DD-PBE0": 0.52, "r²SCAN": 0.55, "PBEsol": 0.62}, "principal_values_in_HSE06_MHz": [11.6, 10.0, 10.0], "axis_of_b_in_HSE06": "0.07 0.66 0.75", "quadrupole_coupling_eQVzz/h_MHz": {"HSE06": 158, "DD-PBE0": 158, "r²SCAN": 149, "PBEsol": 154}, "η_in_HSE06": 0.42}, {"nucleus": "¹¹⁵In", "count": 2, "place_Å": "-2.54 0.33 2.78", "from_the_nearest_atom_with_the_most_spin_Å": 3.77, "neighbours": "6 O at 2.13 to 2.28 Å", "spin_on_each_atom": {"HSE06": 0.002, "DD-PBE0": 0.002, "r²SCAN": 0.003, "PBEsol": 0.005}, "spin_in_its_sphere_in_HSE06": {"s": 0.002, "p": 0.001}, "isotropic_a_MHz": {"HSE06": 10.0, "DD-PBE0": 10.1, "r²SCAN": 12.8, "PBEsol": 20.9}, "axial_b_MHz": {"HSE06": 0.6, "DD-PBE0": 0.61, "r²SCAN": 0.65, "PBEsol": 0.8}, "principal_values_in_HSE06_MHz": [11.2, 9.49, 9.39], "axis_of_b_in_HSE06": "0.71 0.07 -0.70", "quadrupole_coupling_eQVzz/h_MHz": {"HSE06": 173, "DD-PBE0": 173, "r²SCAN": 167, "PBEsol": 173}, "η_in_HSE06": 0.63}, {"nucleus": "¹¹⁵In", "count": 2, "place_Å": "0.04 2.52 -2.26", "from_the_nearest_atom_with_the_most_spin_Å": 3.39, "neighbours": "6 O at 2.14 to 2.20 Å", "spin_on_each_atom": {"HSE06": 0.003, "DD-PBE0": 0.003, "r²SCAN": 0.003, "PBEsol": 0.006}, "spin_in_its_sphere_in_HSE06": {"s": 0.001, "p": 0.002}, "isotropic_a_MHz": {"HSE06": 9.37, "DD-PBE0": 9.61, "r²SCAN": 13.3, "PBEsol": 30.9}, "axial_b_MHz": {"HSE06": 0.51, "DD-PBE0": 0.51, "r²SCAN": 0.49, "PBEsol": 0.54}, "principal_values_in_HSE06_MHz": [10.4, 9.16, 8.55], "axis_of_b_in_HSE06": "0.19 0.76 -0.62", "quadrupole_coupling_eQVzz/h_MHz": {"HSE06": 156, "DD-PBE0": 156, "r²SCAN": 146, "PBEsol": 150}, "η_in_HSE06": 0.27}, {"nucleus": "¹¹⁵In", "count": 2, "place_Å": "-2.51 -0.36 -2.25", "from_the_nearest_atom_with_the_most_spin_Å": 3.39, "neighbours": "6 O at 2.14 to 2.25 Å", "spin_on_each_atom": {"HSE06": 0.002, "DD-PBE0": 0.002, "r²SCAN": 0.003, "PBEsol": 0.005}, "spin_in_its_sphere_in_HSE06": {"s": 0.001, "p": 0.001}, "isotropic_a_MHz": {"HSE06": 7.49, "DD-PBE0": 7.64, "r²SCAN": 9.99, "PBEsol": 27.2}, "axial_b_MHz": {"HSE06": 0.5, "DD-PBE0": 0.5, "r²SCAN": 0.48, "PBEsol": 0.54}, "principal_values_in_HSE06_MHz": [8.5, 7.21, 6.77], "axis_of_b_in_HSE06": "0.71 0.27 0.65", "quadrupole_coupling_eQVzz/h_MHz": {"HSE06": -132, "DD-PBE0": -132, "r²SCAN": -125, "PBEsol": -124}, "η_in_HSE06": 0.68}, {"nucleus": "¹¹⁵In", "count": 2, "place_Å": "2.90 2.55 0.25", "from_the_nearest_atom_with_the_most_spin_Å": 3.87, "neighbours": "6 O at 2.10 to 2.23 Å", "spin_on_each_atom": {"HSE06": 0.002, "DD-PBE0": 0.002, "r²SCAN": 0.002, "PBEsol": 0.006}, "spin_in_its_sphere_in_HSE06": {"s": 0.001, "p": 0.001}, "isotropic_a_MHz": {"HSE06": 5.07, "DD-PBE0": 5.33, "r²SCAN": 9.28, "PBEsol": 32.6}, "axial_b_MHz": {"HSE06": 0.39, "DD-PBE0": 0.4, "r²SCAN": 0.41, "PBEsol": 0.44}, "principal_values_in_HSE06_MHz": [5.85, 4.87, 4.48], "axis_of_b_in_HSE06": "0.76 0.39 0.52", "quadrupole_coupling_eQVzz/h_MHz": {"HSE06": 134, "DD-PBE0": 133, "r²SCAN": 128, "PBEsol": 125}, "η_in_HSE06": 0.99}], "agreement_between_methods": {"about": "Each is against HSE06. The overlap is 1 − Σ|s − s′|/Σ(|s| + |s′|) over all atoms, and is 1 where their spins are the same. The counts and the mean are over the shells above that have a principal value of 5 MHz or more in HSE06, and the mean is of the changes' sizes, in the principal value whose axis lies nearest to that of HSE06's largest. DD-PBE0 has nearly HSE06's share of exact exchange in this host, so their agreement is little test.", "DD-PBE0": {"overlap_of_the_atoms'_spins": 1.0, "shells_with_the_same_sign_of_a": "8 of 8", "same_strongest_shell": true, "mean_change_in_the_largest_principal_value_percent": 2}, "r²SCAN": {"overlap_of_the_atoms'_spins": 0.98, "shells_with_the_same_sign_of_a": "8 of 8", "same_strongest_shell": true, "mean_change_in_the_largest_principal_value_percent": 31}, "PBEsol": {"overlap_of_the_atoms'_spins": 0.92, "shells_with_the_same_sign_of_a": "8 of 8", "same_strongest_shell": true, "mean_change_in_the_largest_principal_value_percent": 151}}, "host_crystal": {"space_group": "Ia-3", "primitive_cell_Å": ["5.0785 5.0785 5.0785", "5.0785 -5.0785 -5.0785", "-5.0785 5.0785 -5.0785"], "supercell_matrix": [[-1, 1, 0], [-1, -1, -2], [-1, -2, -1]], "nearest_image_Å": 14.4}, "run_times": ["a rough start in PBEsol or PBEsol+U, an HSE06 relaxation, and the couplings in HSE06 and then in the three other methods, in VASP (160 atoms): 5,773 s on 32 vCPUs (AMD EPYC)."]}